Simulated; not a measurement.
{"formula": "Au5In2Ge2", "space_group": "C2/m", "property": "Mössbauer parameters", "of": {"nucleus": "197Au"}, "method": {"name": "r²SCAN", "program": "dft", "known_error": "Those of linear gold(I) were 11 to 38% too small, and those of square-planar gold(III) up to 1.9 mm/s off, most of all where the measured one is near zero."}, "notes": ["Spin–orbit coupling is left out, which can move the gradients at and beside Au and In. In our tests it moved some heavy elements' by next to nothing, and Bi's in Bi₂Se₃ by over half.", "Where the asymmetry is near 1, the signs and Vzz's axis say little.", "The line was fitted to shifts from −1.47 to +2.45 mm/s, so one outside that range may be further off."], "structure": {"cell": {"a": 13.338, "b": 4.171, "c": 8.378, "beta": 124.82}, "sites": [["Au", "2a", 0, 0, 0], ["Au", "4i", 0.0852, 0, 0.7504], ["Au", "4i", 0.3953, 0, 0.6913], ["In", "4i", 0.3393, 0, 0.9767], ["Ge", "4i", 0.1575, 0, 0.5254]], "relaxed_in": "r²SCAN", "starting_structure": "a calculated one from the Alexandria database"}, "values": {"sites": {"Au1": {"isomer_shift_mm_per_s": null, "quadrupole_splitting_mm_per_s": 1.15, "Vzz_1e21_V_per_m2": 9.92, "asymmetry": 0.75, "Vzz_axis": "at 85° to its shortest bond (to Au)"}, "Au2": {"isomer_shift_mm_per_s": null, "quadrupole_splitting_mm_per_s": -1.51, "Vzz_1e21_V_per_m2": -14.0, "asymmetry": 0.34, "Vzz_axis": "at 17° to its shortest bond (to Ge)"}, "Au3": {"isomer_shift_mm_per_s": null, "quadrupole_splitting_mm_per_s": -0.55, "Vzz_1e21_V_per_m2": -4.72, "asymmetry": 0.81, "Vzz_axis": "along b"}}}, "ground_state": {"method": "r²SCAN", "program": "dft", "energy_above_hull_meV_per_atom": 80, "magnetic_order": "none"}, "notes_on_the_results": {"notes": ["The parameters are for atoms at rest. Velocities are for the γ ray of 77.3 keV. The splitting has the sign of eQVzz, for the ground level's tabulated quadrupole moment Q of +547 mb (Stone, IAEA, INDC(NDS)-0833, 2021). A site's number counts its element's sites in the structure's order.", "At Au1 the isomer shift comes out as +1.22 mm/s.", "At Au2 the isomer shift comes out as +3.08 mm/s.", "At Au3 the isomer shift comes out as +2.97 mm/s.", "By Löwdin's projections in the DFT code, Au1's d orbitals hold 9.70 electrons, and dxy + dx²−y² − (dxz + dyz)/2 − dz² is −0.03, with z along the axis of Vzz; Au2's d orbitals hold 9.63 electrons, and dxy + dx²−y² − (dxz + dyz)/2 − dz² is +0.04, with z along the axis of Vzz; Au3's d orbitals hold 9.60 electrons, and dxy + dx²−y² − (dxz + dyz)/2 − dz² is 0.00, with z along the axis of Vzz. These counts move charge from anions to cations, so they compare only between sites with like neighbours, and to about 0.03 electron. A positive imbalance makes Vzz more positive, but uneven p orbitals, which aren't counted, often outweigh it.", "The isomer shift is against a source in Pt, from the density at the nucleus by a straight line that is fitted to the measured shifts of 12 sites. It misses those by nearly a fifth of their range, so the shift isn't given as a value."]}, "run_times": {"this_property": ["r²SCAN single point with electric field gradients (9 atoms, 2,160 k-points): 1.9 min on 16 vCPUs (Intel Xeon).", "r²SCAN single point with electric field gradients on a coarser k-mesh as a check (9 atoms, 1,080 k-points): 93 s on 4 vCPUs (Intel Xeon).", "r²SCAN single point (9 atoms, 480 k-points): 18 s on 16 vCPUs (AMD EPYC).", "Together these used 41 vCPU-minutes."]}}